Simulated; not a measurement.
{"formula": "La3Si2", "space_group": "P4/mbm", "property": "phonon-limited electrical resistivity", "method": {"name": "An attempt at harmonic phonons and their coupling to the electrons by linear response in r²SCAN, without spin–orbit coupling", "program": "dft", "known_error": "In our tests, several metals that have been made had an imaginary phonon in PBEsol, and of the 48 that didn't, three had one in r²SCAN."}, "notes": ["The run wasn't on the structure given, but on the one to which it relaxes again in r²SCAN without moments."], "caution": "The crystal's structure or ground state is in some doubt; see the notes after the results.", "values": {"resistivity_300K_microohm_cm": null}, "structure": {"cell": {"a": 7.954, "c": 4.471}, "sites": [["La", "2a", 0, 0, 0], ["La", "4h", 0.1763, 0.6763, 0.5], ["Si", "4g", 0.3915, 0.8915, 0]], "relaxed_in": "r²SCAN", "starting_structure": "a calculated one from the Materials Project"}, "ground_state": {"method": "r²SCAN", "program": "dft", "energy_above_hull_meV_per_atom": 12, "magnetic_order": "ferromagnetic", "kind_of_order_is_decided_in_this_method": false}, "notes_on_the_results": {"notes": ["No value is given. The ground state has moments, which a run in PBEsol didn't keep, and this calculation is of the crystal without them.", "In r²SCAN it has an imaginary harmonic phonon, of 3.3i meV at q = (0, 0, 0.5) in the reciprocal axes of the cell that is given. The crystal may distort, or be held by its atoms' own motion, or the functional may be wrong. A mode this small can also come from too few k-points. In that phonon, La has 100% of the atoms' mean square displacement. That displacement is 84% along c and 16% in the plane of a and b. Of the mean square motion between La and its nearest neighbours (Si), 2% is along the bonds and the rest across them.", "The remaining notes are on the crystal's structure and ground state.", "The magnetic order is undecided, since the lowest states are too close to rank with confidence. DFT often gives a metal weak moments that the real one lacks, so this one's may not be real."]}, "run_times": {"this_property": ["r²SCAN single point, 2 runs (10 atoms): 6 s (45 k-points) and 24 s (350 k-points) on 4 vCPUs (Intel Xeon).", "r²SCAN relaxation (10 atoms, 160 k-points, 4 steps): 11 s on 16 vCPUs (Intel Xeon).", "r²SCAN DFPT electron–phonon coupling with its ground state, Boltzmann resistivity and Eliashberg equations, stopped early after an imaginary phonon (10 atoms, 108 k-points, 4-point q-mesh): 4.5 min on 16 vCPUs (Intel Xeon).", "Together these used 77 vCPU-minutes."]}}